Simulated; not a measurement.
{"formula": "Ni2RuS4", "space_group": "Imma", "property": "magnetic ordering temperature, exchange couplings and magnons", "method": {"name": "r²SCAN linear response, with a classical Monte Carlo", "program": "The DFT code and UppASD 6.0.2"}, "notes": ["The spins are turned slightly, with all the electrons free to relax, and the energy is mapped on E = −Σ J e·e over pairs of unit vectors, so a positive J favours parallel spins.", "The response is on a k-mesh of 432 points, with 152 empty bands and a smearing of 0.1 eV.", "The model leaves out anisotropy, which can hold a collinear order against a small gain.", "The Curie–Weiss temperature is much rougher than an ordering temperature, and can have the wrong sign where couplings compete.", "A coupling's neighbours are the number of such pairs that an atom of its first site has, on average.", "An element's sites are numbered as they come in the structure.", "The remaining notes are on the crystal's structure and ground state.", "r²SCAN can give a metal moments that are too large, or that the real one lacks, and can choose the wrong order."], "caution": "Some of these results are doubtful; see the notes after them.", "values": {"curie_temperature_K": null, "mean_field_temperature_K": 274, "curie_weiss_temperature_K": 184, "model_keeps_the_order": false, "magnon_bandwidth_meV": null, "mean_spins_with_what_they_induce_μB": {"Ni1": 0.24, "Ni2": 0.3, "Ru": 0.75}, "chief_couplings": [{"pair": "Ru–Ru", "distance_Å": 3.29, "neighbours": 2, "spins": "parallel", "J_meV": 30.5}, {"pair": "Ru–Ru", "distance_Å": 6.58, "neighbours": 2, "spins": "parallel", "J_meV": 2.8}, {"pair": "Ni1–Ru", "distance_Å": 3.38, "neighbours": 4, "spins": "opposed", "J_meV": -1.7}, {"pair": "Ni1–Ru", "distance_Å": 5.75, "neighbours": 4, "spins": "opposed", "J_meV": 0.7}, {"pair": "Ni1–Ni1", "distance_Å": 3.42, "neighbours": 2, "spins": "parallel", "J_meV": 0.32}, {"pair": "Ni1–Ni2", "distance_Å": 3.91, "neighbours": 4, "spins": "opposed", "J_meV": -2.7}, {"pair": "Ni1–Ni2", "distance_Å": 3.97, "neighbours": 2, "spins": "opposed", "J_meV": -2.4}, {"pair": "Ni2–Ru", "distance_Å": 3.97, "neighbours": 4, "spins": "parallel", "J_meV": 0.7}]}, "structure": {"cell": {"a": 6.579, "b": 6.843, "c": 9.623}, "sites": [["Ni", "4a", 0, 0, 0], ["Ni", "4e", 0, 0.25, 0.6279], ["Ru", "4c", 0.25, 0.25, 0.25], ["S", "8h", 0, 0.0048, 0.2395], ["S", "8i", 0.2358, 0.25, 0.0047]], "relaxed_in": "r²SCAN", "starting_structure": "a calculated one from the Alexandria database"}, "ground_state": {"method": "r²SCAN", "program": "dft", "energy_above_hull_meV_per_atom": 96, "magnetic_order": "ferrimagnetic", "kind_of_order_is_decided_in_this_method": false}, "notes_on_the_results": {"notes": ["In this calculation it is a metal.", "All of one atom's couplings add up to: Ni1 +18.2, Ni2 +15.9, Ru +71.2 meV. In such a sum each counts as positive where it favours this order. The model fades them out between 7 and 14 Å, and each sum is of the faded ones, though the chief couplings are given whole. In the model, parallel spins lie 12 meV per spin above this order, with the structure held.", "Cooled in UppASD, the model ends in a spiral or canted state, 0.17 meV per spin below this order. That gain is 0.9% of the cooled state's energy. In that state the Ru–Ru pairs at 5.90 Å that are parallel in this order have a mean cosine of +0.63, and the Ru–Ru pairs at 6.76 Å that are parallel in this order have a mean cosine of +0.63.", "In a classical Monte Carlo (UppASD) the cooled state orders at 44 K, against 274 K in mean field. Since that state isn't the collinear order that was calculated, only the mean-field figure, which is nearly the same for both, is given as a value. Moments this small change their size as they turn, which the model leaves out, so the temperatures may be wrong by a factor of two or more. In a ferrimagnet the Curie–Weiss temperature describes only the susceptibility far above the transition, and says little about the transition itself.", "The remaining notes are on the crystal's structure and ground state.", "The magnetic order is undecided, since the lowest states are too close to rank with confidence.", "The ground state leaves out spin–orbit coupling, which is strong on Ru, and can change or remove the moments, and with them the order and any gap."]}, "run_times": {"this_property": ["r²SCAN single point (14 atoms, 4×4×4 k-mesh, spin-polarised, light settings): 13 s on 4 vCPUs (Intel Xeon).", "r²SCAN single point with exchange couplings (14 atoms, 432 k-points, spin-polarised): 72 min on 16 vCPUs (Intel Xeon).", "UppASD, classical Heisenberg Monte Carlo temperature scan with the model's ground state (6 spins and 938 couplings per cell, supercells of some thousands of spins): 22 s on 16 vCPUs (AMD EPYC).", "Together these used 19 vCPU-hours."]}}